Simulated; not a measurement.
{"formula": "MnTa4S8", "space_group": "P6_3/mmc", "property": "surface energy and work function", "of": {"face": "(0 0 0 1)", "termination": "half a plane of Mn, with 4 S at 1.59 Å beneath it as cut"}, "method": {"name": "r²SCAN on a slab", "program": "dft", "known_error": "In our r²SCAN tests on four faces of Fe and Ni, work functions were 0.25 to 1.0 eV too low, and Fe's mean surface energy matched measurement; other magnets' are untested."}, "notes": ["Those differ slightly, which adds to the error of any difference between the runs, and can by itself fail a check.", "The slab was started in the crystal's magnetic order, and no other was tried at the face.", "The surface stress is rough: in our test on one face of a metal, it went from 0.8 to 1.9 N/m with the mesh and the thickness.", "The moments are sizes, for each element's outermost atoms, however deep those lie. Each is within a sphere whose radius is about 0.4 of its atom's shortest bond, so a change in that bond at the face changes the value by that alone.", "The cut leaves half of one plane on each side, and a face that ends in a whole plane can have very different values.", "The cut breaks 7.8 Mn–S (2.52 Å) and 2.6 Mn–Ta (3.14 Å) bonds per nm², for the two new faces together.", "The slab is bare and stoichiometric. A learned potential (PET-OMat) chose its cut and starting positions, from which r²SCAN relaxed it. A reconstruction may have been missed, and no other thickness was tried.", "The values leave out spin–orbit coupling.", "The remaining notes are on the crystal's structure and ground state.", "Without a U, r²SCAN can turn an insulating sulfide or selenide with moments into a metal, as r²SCAN did GaV₄S₈ in our tests, though most such metals had no gap in HSE06 either.", "r²SCAN can give a metal moments that are too large, or that the real one lacks, and can choose the wrong order."], "values": {"surface_energy_J_per_m2": 0.48, "work_function_eV": 4.27, "tensile_surface_stress_averaged_over_directions_N_per_m": -0.2, "outer_atoms_move_out_from_slab_middle_A": {"Mn": -0.34}, "moment_within_spheres_of_topmost_atoms_μB": {"Mn": 3.99}, "their_moment_within_spheres_in_the_crystal_μB": {"Mn": 4.12}}, "structure": {"cell": {"a": 6.678, "c": 12.568}, "sites": [["Mn", "2a", 0, 0, 0], ["Ta", "2b", 0, 0, 0.25], ["Ta", "6h", 0.4933, 0.9866, 0.25], ["S", "4f", "1/3", "2/3", 0.1228], ["S", "12k", 0.1685, 0.337, 0.6272]], "relaxed_in": "r²SCAN", "starting_structure": "a calculated one from the Materials Project", "slab": {"atoms": 52, "thickness_A": 12.6, "surface_cell": {"a": 6.68, "b": 11.57, "gamma": 90.0}}}, "ground_state": {"method": "r²SCAN", "program": "dft", "energy_above_hull_meV_per_atom": 0, "magnetic_order": "ferromagnetic"}, "notes_on_the_results": {"notes": ["Another cut of this face gives 0.52 J/m², as the mean of its two sides."]}, "run_times": {"this_property": ["The learned potential PET-OMat, first guess at the structure, which DFT may not use (26 atoms): 11 s on 4 vCPUs (AMD EPYC).", "The learned potential PET-OMat, screening and relaxations of candidate slabs, 4 runs: from 54 s (at most 96 atoms, 1 face) to 6.4 min (at most 158 atoms, 9 faces) on 16 vCPUs, summing to 11 min.", "r²SCAN relaxation in a fixed cell (26 atoms, 36 k-points, spin-polarised, cell with vacuum, 4 steps): 34 s on 16 vCPUs (AMD EPYC 9R45).", "r²SCAN relaxation in a fixed cell (52 atoms, 24 k-points, spin-polarised, cell with vacuum, 5 steps): 8 s on one H100 GPU.", "r²SCAN single point (26 atoms, 81 k-points, spin-polarised, cell with vacuum): 14 min on 4 vCPUs (Intel Xeon 6975P-C).", "r²SCAN single point, 3 runs (spin-polarised): from 50 s (26 atoms, 486 k-points) to 3.2 min (52 atoms, 270 k-points) on 16 vCPUs (AMD EPYC), summing to 7.2 min.", "r²SCAN relaxation in a fixed cell, 2 runs (52 atoms, 18 k-points, spin-polarised, cell with vacuum): 2.2 min (8 steps) and 9.0 min (10 steps) on 16 vCPUs (AMD EPYC).", "r²SCAN single point, 4 runs (spin-polarised): from 1.9 min (26 atoms, 540 k-points) to 4.2 min (52 atoms, 36 k-points, cell with vacuum) on 16 vCPUs (AMD EPYC), summing to 11 min.", "Together these used 12 vCPU-hours and 8 s of an H100.", "These runs were for 4 cuts of its faces together."]}}